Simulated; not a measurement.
{"formula": "YWN3", "space_group": "C2/c", "property": "surface energy and band edges", "of": {"face": "(1 1 -1)", "termination": "W, with YN at 0.45 Å beneath it as cut"}, "method": {"name": "r²SCAN on a slab, with HSE06 for the band edges that are marked so", "program": "dft", "known_error": "In our tests on ten faces, ionisation energies were on average 0.4 eV off in HSE06 and 0.8 in r²SCAN, and up to 1.1 and 1.7 too low (MgO), and seven faces' affinities 0.3 and 0.4 eV off on average, and up to 0.9 and 1.2; the surface energy is untested."}, "notes": ["The band edges are the crystal's own, and leave out the face's states in the gap.", "The cut breaks 6.8 Y–N (2.28 to 2.37 Å) and 3.4 W–N (1.93 Å) bonds per nm², for the two new faces together.", "The slab is bare and stoichiometric. A learned potential (PET-OMat) chose its cut and starting positions, from which r²SCAN relaxed it, with its middle held. A reconstruction may have been missed.", "The values leave out spin–orbit coupling.", "The remaining notes are on the crystal's structure and ground state.", "The gap in r²SCAN is typically 20 to 30% too narrow, by our tests."], "caution": "Some of these results are doubtful; see the notes after them.", "structure": {"cell": {"a": 10.997, "b": 9.484, "c": 6.237, "beta": 111.24}, "sites": [["Y", "4e", 0, 0.0893, 0.25], ["Y", "4e", 0, 0.7059, 0.25], ["W", "8f", 0.2091, 0.4093, 0.2321], ["N", "8f", 0.1112, 0.1097, 0.6535], ["N", "8f", 0.133, 0.2417, 0.154], ["N", "8f", 0.143, 0.5011, 0.4436]], "relaxed_in": "r²SCAN", "starting_structure": "a calculated one from the Materials Project", "slab": {"atoms": 60, "thickness_A": 15.4, "surface_cell": {"a": 7.26, "b": 8.17, "gamma": 94.5}}}, "values": {"surface_energy_J_per_m2": 1.87, "ionisation_energy_eV": 3.65, "electron_affinity_eV": 0.93, "ionisation_energy_hse06_eV": 3.91, "electron_affinity_hse06_eV": 0.52, "gap_at_face_eV": 0.31, "empty_surface_states_below_conduction_bottom_eV": 2.42, "tensile_surface_stress_averaged_over_directions_N_per_m": 1.3, "outer_atoms_move_out_from_slab_middle_A": {"W": 0.22}}, "ground_state": {"method": "r²SCAN", "program": "dft", "energy_above_hull_meV_per_atom": 14, "magnetic_order": "none"}, "notes_on_the_results": {"notes": ["The surface stress isn't converged with thickness: a thinner slab gives 1.0 N/m.", "Another cut of this face, which the learned potential puts about as low or lower, wasn't calculated to the end or failed a check.", "The remaining notes are on the crystal's structure and ground state.", "The crystal lies 14 meV per atom above another structure of this formula, one from our own calculations in space group Pnma."]}, "run_times": {"this_property": ["The learned potential PET-OMat, first guess at the structure, which DFT may not use (20 atoms): 9 s on 4 vCPUs (Intel Xeon).", "The learned potential PET-OMat, screening and relaxations of candidate slabs, 3 runs (at most 128 atoms): from 3.5 min (1 face) to 19 min (15 faces) on 16 vCPUs (AMD EPYC), summing to 27 min.", "r²SCAN relaxation in a fixed cell, 2 runs (40 atoms, 9 k-points, cell with vacuum): 44 s (6 steps) and 71 s (7 steps) on 4 vCPUs (Intel Xeon 6975P-C).", "r²SCAN relaxation in a fixed cell, 6 runs (cell with vacuum): from 18 s (40 atoms, 6 k-points, 7 steps) to 47 s (60 atoms, 9 k-points, 8 steps) on 16 vCPUs, summing to 3.3 min.", "r²SCAN single point, 7 runs: from 10 s (20 atoms, 45 k-points) to 43 s (40 atoms, 12 k-points, cell with vacuum) on 4 vCPUs, summing to 2.8 min.", "r²SCAN single point, 8 runs: from 9 s (20 atoms, 112 k-points) to 30 s (60 atoms, 16 k-points, cell with vacuum) on 16 vCPUs, summing to 2.3 min.", "r²SCAN single point with band energies, 3 runs (60 atoms, bands at 20 k-points, cell with vacuum): from 33 s (9 k-points) to 41 s (16 k-points) on 16 vCPUs, summing to 1.9 min.", "r²SCAN single point with band energies, 2 runs (20 atoms, bands at 1 k-point): 7 s (30 k-points) and 9 s (36 k-points) on 4 vCPUs (AMD EPYC).", "HSE06 single point with band energies (20 atoms, 36 k-points, bands at 7 k-points): 39 s on 16 vCPUs (AMD EPYC).", "HSE06 single point, 3 runs (40 atoms, cell with vacuum): from 5.5 min (6 k-points) to 7.7 min (4 k-points) on 16 vCPUs (AMD EPYC), summing to 20 min.", "Together these used 15 vCPU-hours.", "These runs were for 5 cuts of its faces together."]}}